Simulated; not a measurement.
{"formula": "AgRhTeO6", "space_group": "P-31c", "property": "a calculation that gave no result", "of": {"calculation": "the phonons' Boltzmann equation", "settings": {"functional": "r2SCAN", "temperature": 300, "grain": 100}}, "method": {"name": "the phonons' Boltzmann equation, for the crystal as relaxed in r²SCAN", "program": "dft"}, "notes": ["The remaining notes are on the crystal's structure and ground state.", "Without a U, r²SCAN can turn an insulating oxide or halide with moments into a metal.", "The magnetic orders were compared without spin–orbit coupling, which is strong on Rh, and can change which is lowest.", "r²SCAN can give a metal moments that are too large, or that the real one lacks, and can choose the wrong order."], "caution": "The crystal's structure or ground state is in some doubt; see the notes after the results.", "structure": {"cell": {"a": 5.178, "c": 9.551}, "sites": [["Ag", "2b", 0, 0, 0], ["Rh", "2c", "1/3", "2/3", 0.25], ["Te", "2d", "2/3", "1/3", 0.25], ["O", "12i", 0.0029, 0.372, 0.6371]], "relaxed_in": "r²SCAN", "starting_structure": "a calculated one from the Alexandria database"}, "ground_state": {"method": "r²SCAN", "program": "dft", "energy_above_hull_meV_per_atom": 40, "magnetic_order": "antiferromagnetic"}, "notes_on_the_results": {"notes": ["The conductivity isn't settled, since in 13 of the 39 pairs of displaced supercells the electrons settled with other magnetic moments than the crystal's at rest. The supercells have other k-points and another smearing than the ground state, which can change a metal's moments too.", "The remaining notes are on the crystal's structure and ground state.", "A distortion to a lower symmetry strains the crystal by up to 2.1% and shifts atoms by up to 0.05 Å, which is averaged out in the structure that is given."]}, "run_times": {"this_calculation": ["Drawing of randomly displaced supercells: 2 s on 4 vCPUs (AMD EPYC).", "r²SCAN single point, 82 runs (spin-polarised): from 55 s (54 atoms, 3×3×3 k-mesh) to 12 min (90 atoms, 48 k-points) on 16 vCPUs (AMD EPYC), summing to 3.7 h.", "Together these used 59 vCPU-hours."]}}